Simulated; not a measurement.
{"formula": "Ba2AlTaO6", "space_group": "Fm-3m", "property": "quasiparticle band gap", "method": {"name": "G₀W₀ from r²SCAN, without phonons or spin–orbit coupling, but for the values that name the coupling", "program": "dft", "known_error": "In our tests on 47 oxides of early transition metals, G₀W₀ from r²SCAN was nearly always too wide: by 0.3 eV on average against ten band gaps, and by 1.2 against 37 edges of absorption. With Ti, V or Cr that is probably partly because our basis is incomplete."}, "notes": ["For the gap with spin–orbit coupling, each band edge is moved as the coupling moves it in r²SCAN.", "Excitons absorb light below this gap: by some tens of meV in a covalent semiconductor, by up to several tenths of an eV in an oxide, and by 1 to 4 eV where molecular ions or separate groups, such as NO₂⁻ or VO₄³⁻, hold them.", "The DFT code gives the quasiparticle levels, and our own scripts extrapolate them in plane waves and k-points and interpolate them onto a denser mesh of k-points.", "Coordinates of k are in the reciprocal axes of the conventional cell."], "caution": "Some of these results are doubtful; see the notes after them.", "values": {"band_gap_eV": 5.72, "gap_type": "direct, or nearly so", "valence_top_at": "Γ", "conduction_bottom_at": "Γ", "least_direct_gap_eV": 5.72, "numerical_error_eV": 0.06, "quasiparticle_weight_at_valence_top": 0.77, "quasiparticle_weight_at_conduction_bottom": 0.82, "gap_between_the_same_states_in_r²SCAN_eV": 4.14, "gap_between_the_same_states_with_bare_exchange_eV": 14.2, "band_gap_with_spin_orbit_eV": 5.62, "gap_type_with_spin_orbit": "direct", "least_direct_gap_with_spin_orbit_eV": 5.62}, "structure": {"cell": {"a": 7.974}, "sites": [["Ba", "8c", 0.25, 0.25, 0.25], ["Al", "4a", 0, 0, 0], ["Ta", "4b", 0.5, 0.5, 0.5], ["O", "24e", 0.2479, 0, 0]], "relaxed_in": "r²SCAN", "starting_structure": "a calculated one from the Alexandria database"}, "ground_state": {"method": "r²SCAN", "program": "dft", "energy_above_hull_meV_per_atom": 0, "band_gap_eV": 4.14, "band_gap_with_spin_orbit_eV": 4.03, "magnetic_order": "none"}, "notes_on_the_results": {"notes": ["Other k-points, in another valley or along a flat band, lie so near an edge in energy that whether the gap is direct is too close to tell. Taken at face value, the valence band is 0.01 eV lower at a point near k = (0.33, 0, 0) than at Γ.", "On 64 k-points, with the screening and the empty bands cut off at 100 eV, G₀W₀'s gap is an unconverged 5.40 eV. Extrapolating the mesh, from 16 and 64 points, changes that by 0.00 eV. Extrapolating the basis, by runs with harder PAW files and cutoffs of up to 400 eV on a coarser mesh, and by a remainder that is fitted to higher cutoffs in small cells, changes it by +0.32 eV. The numerical error is about ±0.06 eV, mostly from the basis."]}, "run_times": {"this_property": ["G₀W₀@r²SCAN quasiparticle energies with their ground state, 5 runs (10 atoms): from 9 s (4 k-points, 324 bands, 100 eV screening cutoff) to 36 s (4 k-points, 1,254 bands, 260 eV screening cutoff) on 4 vCPUs (AMD EPYC), summing to 90 s.", "G₀W₀@r²SCAN quasiparticle energies with their ground state (10 atoms, 4 k-points, 2,350 bands, 400 eV screening cutoff): 23 s on 16 vCPUs (AMD EPYC).", "r²SCAN single point with band energies (10 atoms, 4×4×4 k-mesh, bands at 3 k-points): 4 s on 4 vCPUs (AMD EPYC).", "r²SCAN+SOC single point with band energies (10 atoms, 4×4×4 k-mesh, with a search for the band edges over many further k-points): 6 s on 16 vCPUs (AMD EPYC).", "Together these used 14 vCPU-minutes."]}}